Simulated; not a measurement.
{"formula": "Pb(SeO3)2", "space_group": "P2_1/c", "property": "Seebeck coefficient against doping and temperature", "of": {"carriers": "holes"}, "method": {"name": "Boltzmann equation at a constant relaxation time, on HSE06's bands with spin–orbit coupling, as our own script fitted them to its levels and r²SCAN's", "program": "The DFT code and BoltzTraP2 26.3.1", "known_error": "In our only tests with gaps over 1 eV in r²SCAN, on three oxides and TiCoSb, whose gaps reach 2.2 eV, it fell short of all 14 measured coefficients, typically by a third. Our checks add no k-points between the lines that a note describes, so a value can occasionally be off by several times what they show, above all where many bands cross near an edge, as in a supercell."}, "notes": ["Each mass is that of one parabolic band with as many holes and the same conductivity or Seebeck coefficient.", "The values without an axis are for grains of all orientations side by side. In so low a symmetry the axes are the conductivity's principal ones, which are found anew at each doping and temperature.", "While one sign of carrier conducts, the coefficient depends on how the relaxation time changes with energy, and not on its length. The second set of values has scattering in proportion to the density of states, which in doped crystals missed measurements by more, nearly always falling short, and sometimes had the wrong sign.", "The highest power factor is sought among the dopings of 10¹⁷ to 10²¹ per cm³ that give the coefficient the carriers' own sign, and leave the Fermi level within 0.5 eV of the gap.", "Doping only moves the Fermi level in the static crystal's bands, which is crude at 10²¹ per cm³. Phonon drag and polarons are left out, and whether the crystal can be so doped or so heated isn't calculated.", "The remaining notes are on the crystal's structure and ground state.", "The gap in r²SCAN is typically 20 to 30% too narrow, by our tests."], "values": {"net_doping_per_cm3": [1e+18, 1e+19, 1e+20, 1e+21], "seebeck_coefficient_microvolt_per_K": {"300 K": [612, 414, 222, 68], "600 K": [696, 497, 301, 120], "900 K": [744, 546, 348, 160]}, "seebeck_coefficient_with_scattering_by_density_of_states_microvolt_per_K": {"300 K": [570, 373, 183, 33], "600 K": [646, 448, 251, 67], "900 K": [690, 491, 294, 103]}, "seebeck_coefficient_by_axis_microvolt_per_K": {"best conducting": {"300 K": [603, 405, 212, 69], "600 K": [696, 498, 302, 127], "900 K": [746, 548, 351, 165]}, "second": {"300 K": [608, 410, 218, 61], "600 K": [684, 486, 290, 113], "900 K": [736, 538, 341, 156]}, "third": {"300 K": [638, 440, 246, 77], "600 K": [712, 513, 315, 120], "900 K": [752, 553, 355, 160]}}, "conductivity_over_relaxation_time_1e18_per_ohm_m_s": {"300 K": [0.012, 0.12, 1.2, 10], "600 K": [0.01, 0.1, 1.0, 9.0], "900 K": [0.0086, 0.086, 0.85, 7.4]}, "conductivity_over_relaxation_time_by_axis_1e18_per_ohm_m_s": {"best conducting": {"300 K": [0.014, 0.14, 1.4, 12], "600 K": [0.012, 0.12, 1.2, 10], "900 K": [0.01, 0.1, 0.99, 8.8]}, "second": {"300 K": [0.014, 0.14, 1.3, 11], "600 K": [0.012, 0.12, 1.1, 9.1], "900 K": [0.0091, 0.091, 0.89, 7.5]}, "third": {"300 K": [0.0073, 0.074, 0.77, 9.0], "600 K": [0.0079, 0.079, 0.79, 7.5], "900 K": [0.0068, 0.068, 0.68, 6.0]}}, "fermi_level_below_the_valence_band_top_eV": {"300 K": [-0.12, -0.06, 0.01, 0.13], "600 K": [-0.3, -0.18, -0.05, 0.11], "900 K": [-0.5, -0.32, -0.14, 0.07]}, "conductivity_mass_in_electron_masses": {"300 K": [2.4, 2.4, 2.4, 2.7], "600 K": [2.7, 2.7, 2.7, 3.1], "900 K": [3.3, 3.3, 3.3, 3.8]}, "seebeck_mass_in_electron_masses": {"300 K": [2.5, 2.5, 2.5, 2.3], "600 K": [2.4, 2.4, 2.4, 2.3], "900 K": [2.3, 2.3, 2.3, 2.2]}, "highest_power_factor_over_relaxation_time_1e10_W_per_m_K2_s": {"300 K": 6.6, "600 K": 14, "900 K": 19}, "doping_at_that_power_factor_per_cm3": {"300 K": 3e+20, "600 K": 5e+20, "900 K": 8e+20}, "seebeck_coefficient_at_that_power_factor_microvolt_per_K": {"300 K": 146, "600 K": 165, "900 K": 175}, "gap_of_these_bands_eV": 2.71}, "structure": {"cell": {"a": 4.866, "b": 8.874, "c": 7.18, "beta": 110.12}, "sites": [["Pb", "2a", 0, 0, 0], ["Se", "4e", 0.363, 0.1537, 0.6893], ["O", "4e", 0.0824, 0.062, 0.7308], ["O", "4e", 0.276, 0.1618, 0.2086], ["O", "4e", 0.3685, 0.6526, 0.58]], "relaxed_in": "r²SCAN", "starting_structure": "a calculated one from the Materials Project"}, "ground_state": {"method": "r²SCAN", "program": "dft", "energy_above_hull_meV_per_atom": 94, "magnetic_order": "none"}, "notes_on_the_results": {"notes": ["The bands are r²SCAN's, corrected by a fit to HSE06's own levels at 37 k-points. Near the edges the fit misses a point that is left out of it by about 6 meV, on average.", "The bands have a gap of 2.71 eV, against a gap of 1.90 eV in r²SCAN with spin–orbit coupling.", "Within 0.3 eV of their top, the valence bands have maxima at Γ (one valley).", "The sums count the calculated bands' states within 1.2 eV of the band edges, with BoltzTraP2's limit on the Fermi function's argument (fd._FD_XMAX) set to 60. For the second set, our script finds the mean squared velocity at each energy in bins of 0.005 meV, on up to eight randomly shifted k-meshes.", "BoltzTraP2 interpolated the bands from 906 k-points that symmetry leaves distinct, and misses further points near the edges by about 1 meV. The crystal's lattice planes lie up to 8.9 Å apart, so each k-point near a band edge was put on a line of 12 across the zone, at right angles to those planes. As a check, the sums were repeated with lines of half as many, and with a Fourier series that is smoother from one line to the next, each time with other random shifts. That changes the given tables of Seebeck coefficients and conductivities by 3% or less, with a coefficient's size taken as at least 86 μV/K and at most 500."]}, "run_times": {"this_property": ["r²SCAN+SOC single point with band energies, 14 runs (18 atoms, 40 k-points): from 10 s (bands at 7 k-points) to 2.9 min (bands at 96 k-points) on 16 vCPUs, summing to 14 min.", "Gaussian-process model of a hybrid's correction to the bands, 3 runs: 3 to 4 s each on 4 vCPUs (Intel Xeon), summing to 10 s.", "HSE06+SOC single point with band energies, 2 runs (18 atoms, 12 k-points, light settings): 2.5 min (bands at 12 k-points) and 2.8 min (bands at 18 k-points) on 16 vCPUs (AMD EPYC).", "BoltzTraP2, band interpolation and Boltzmann transport, 3 runs (18 atoms, 10 bands): from 13 s (906 irreducible k-points) to 23 s (647 irreducible k-points) on 4 vCPUs (AMD EPYC), summing to 56 s.", "BoltzTraP2, band interpolation and search for valleys (18 atoms, 10 bands, 336 irreducible k-points): 5 s on 4 vCPUs (AMD EPYC).", "Together these used 5.2 vCPU-hours."]}}